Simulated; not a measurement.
{"formula": "Lu2Ru1.5Ti0.5O7", "space_group": "Fd-3m", "property": "random alloy", "of": {"alloy": "Lu2(Ru1-xTix)2O7", "x": 0.25}, "method": {"name": "r²SCAN on a special quasirandom cell of 88 atoms, at 0 K and without the entropy of mixing; the gap is HSE06's without spin–orbit coupling, from that cell's highest filled level to its lowest empty one", "program": "The DFT code, and icet 4.0 for the arrangement", "known_error": "We have no test on such alloys, and in our tests on seven alloys with a gap and no moments, whose interaction parameters were between 0 and 0.25 eV, those lay 0.03 eV from measured or fitted values on average, usually above."}, "notes": ["In our tests two codes' mixing energies differed by up to 1.3 meV per atom, which here would be 0.04 eV in the interaction parameter.", "Without a U, r²SCAN's gap in a compound with moments on an open d shell can be several times too narrow, or missing.", "r²SCAN can choose the wrong magnetic order for an end member, or give one to a crystal that really has none.", "Spin–orbit coupling is left out, though it is strong on Ru, and can change or remove the moments, and with them the order and any gap.", "The cell holds only 4 Ti atoms, so it is a rough stand-in for a random alloy.", "The distances are means over each shared site's 6 nearest atoms.", "The formation energy is relative to hcp Lu (ferromagnetic in r²SCAN, unlike the real metal; the moments lower that metal by about 25 meV per Lu atom), hcp Ru, ω-Ti (lower in r²SCAN than its usual form) and O₂ molecules."], "values": {"band_gap_eV": null, "mixing_energy_meV_per_atom": 6.8, "interaction_parameter_eV_per_shared_site": 0.199, "formation_energy_eV_per_atom": -2.708, "net_spin_moment_μB_per_atom": 0.0, "mean_sizes_of_spin_moments_in_atomic_spheres_μB": {"Ru": 1.18}, "density_g_per_cm3": 8.37, "volume_Å3_per_atom": 11.5, "volume_above_vegards_law_percent": 0.0, "mean_nearest_neighbour_distances_Å": {"Ru–O": 1.99, "Ti–O": 1.96}}, "structure": {"origin_choice": 2, "cell": {"a": 10.039}, "sites": [["Lu", "16c", 0, 0, 0], [{"Ru": 0.75, "Ti": 0.25}, "16d", 0.5, 0.5, 0.5], ["O", "8a", 0.125, 0.125, 0.125], ["O", "48f", 0.4126, 0.125, 0.125]], "relaxed_in": "r²SCAN", "starting_structure": "one between the relaxed Lu2Ru2O7 and Lu2Ti2O7, both begun in the structure of Lu2Ru2O7, which is a calculated one from the Materials Project"}, "ground_state": {"method": "r²SCAN", "program": "dft", "energy_above_hull_meV_per_atom": 12}, "notes_on_the_results": {"notes": ["Its gap in HSE06 has no value. By the plan of the DFT code, the quick way to the hybrid's levels needs more memory than this cell's run had here, and it wasn't tried with more. Another build or program may need far less.", "By a learned potential, Lu2Ti2O7 would distort in this structure and gain 4 meV per atom. Its energy and volume leave that out, while the alloy's cell was free to distort, so the mixing energy may be too low, and the departure from Vegard's law may be the distortion's.", "Among measured and predicted phases the hull is of Lu2Ru2O7 (Fd-3m) and Lu2Ti2O7 (P2_1), and lies 5 meV per atom below the end members in this structure, from which the mixing energy is taken.", "The cell's spins were started in the antiferromagnetic order that was found for Lu2Ru2O7. No other start was tried, so a lower state may exist, and a real alloy's spins may be disordered. The mixing energy is taken from each end member's own lowest state, which for Lu2Ti2O7 has no moments.", "The search for the arrangement kept half of the Ti atoms on the sites of each direction of spin, as a random alloy has them on average.", "The structure is the supercell's average, in Lu2Ru2O7's symmetry, and the atoms lie up to 0.13 Å from its sites. A learned potential took the relaxation's first steps, and DFT finished it."]}, "run_times": {"this_property": ["r²SCAN single point, 4 runs (22 atoms): from 10 s (5×5×5 k-mesh, light settings) to 20 s (128 k-points, spin-polarised, light settings) on 4 vCPUs (AMD EPYC), summing to 62 s.", "r²SCAN single point, 11 runs (spin-polarised): from 8 s (22 atoms, 5×5×5 k-mesh, light settings) to 19 min (88 atoms, 45 k-points) on 16 vCPUs, summing to 24 min.", "r²SCAN relaxation, 4 runs (spin-polarised): from 13 s (22 atoms, 6×6×6 k-mesh, 5 steps) to 17 min (88 atoms, 3×3×3 k-mesh, 6 steps) on 16 vCPUs, summing to 20 min.", "r²SCAN single point with band energies, 5 runs (spin-polarised): from 51 s (44 atoms, 72 k-points, bands at 8 k-points) to 27 min (88 atoms, 45 k-points, bands at 62 k-points) on 16 vCPUs, summing to 57 min.", "The learned potential PET-MAD, first guess at the structure, which DFT may not use (22 atoms): 10 s on 4 vCPUs (AMD EPYC).", "r²SCAN single point, 2 runs (22 atoms): 14 s (4×4×4 k-mesh, spin-polarised) and 14 s (6×6×6 k-mesh) on 4 vCPUs (AMD EPYC).", "r²SCAN relaxation (22 atoms, 4×4×4 k-mesh, 5 steps): 14 s on 4 vCPUs (AMD EPYC).", "r²SCAN single point with band energies, 2 runs (22 atoms, 4×4×4 k-mesh): 10 s (bands at 5 k-points) and 14 s (bands at 20 k-points) on 4 vCPUs (AMD EPYC).", "The learned potential PET-OMat, relaxations of the shaken end members, with the choice of their supercell (88 atoms): 2.1 min on 4 vCPUs (AMD EPYC).", "icet and the learned potential PET-OMat, search for a special quasirandom structure, and its relaxation to start DFT from, 2 runs (88 atoms): 48 to 51 s each on 4 vCPUs (AMD EPYC).", "The DFT code, check of an input that wasn't run, unfinished: 20 s on 32 vCPUs (Intel Xeon).", "Together these used 27 vCPU-hours.", "Its runs, timed or not, include those on its pure end members."]}}